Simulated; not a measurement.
{"formula": "Ca2Pd3AgAs4", "space_group": "P-4m2", "property": "optical response and colour of a metal", "method": {"name": "r²SCAN", "program": "dft", "known_error": "In our tests on 21 metals, its reflectance near 633 nm missed the measured one by 4 percentage points in the median, but by 19 to 28 in copper, TiN and AuAl₂, and in an earlier test by 38 in VN."}, "notes": ["The spectrum is that of independent particles, without local fields or spin–orbit coupling. The free electrons' damping isn't calculated, but taken as 0.1 eV. The transitions between bands are smeared by 0.1 eV, and their lifetimes, which would smooth peaks and dips, are left out.", "A reflectance is a flat surface's at normal incidence, and the colour is that of its mirror reflection in daylight. They and ε are means over polarisations. The film is free-standing and has that mean ε, and the sunlight is AM1.5G. The sphere is far smaller than the wavelength, and a value for a range is a mean over photon energy. The dip is the lowest clear local minimum from 390 to 750 nm, and its place is only rough.", "The lowest plasmon is taken as the first energy at which ε₁ rises through zero with an ε₂ under 2, or under 5 if that zero is sharp. The strongest peak of energy loss can lie far higher. Over 8 eV ε₁ often grazes zero, so the plasmon can be many eV wide, and another zero could have counted. Its energy hasn't been tested against measurement."], "values": {"unscreened_plasma_energy_of_free_electrons_eV": 3.96, "least_unscreened_plasma_energy_over_polarisations_eV": 2.95, "polarisation_of_plasmon_and_onset": "across c", "lowest_plasmon_eV": 14.02, "interband_onset_eV": null, "reflectance_percent": {"450 nm": 27, "550 nm": 49, "633 nm": 64, "650 nm": 66}, "permittivity_at_633_nm": {"ε1": -7.4, "ε2": 7.9}, "dip_in_reflectance": {"wavelength_nm": 470, "reflectance_percent": 25}, "interband_ε2": {"0.5 eV": 48, "0.75 eV": 56, "1 eV": 39, "1.25 eV": 28, "1.5 eV": 21, "2 eV": 7.4, "3 eV": 7.6, "5 eV": 6.3}, "plasmonic_quality_−ε1/ε2_at_633_nm": 0.93, "colour_CIELAB": {"L*": 75, "a*": 7, "b*": 27, "C*": 28}, "sunlight_absorbed_by_an_opaque_piece_percent": 40, "daylight_through_a_10_nm_film_percent": 53, "width_of_hyperbolic_range_eV": 0.0, "absorption_of_a_small_sphere_in_water_um2_per_um3": {"400 to 700 nm": 28, "700 to 1350 nm": 5.0}, "mean_interband_ε2_from_800_to_2500_nm": 39}, "structure": {"cell": {"a": 4.351, "c": 10.352}, "sites": [["Ca", "2g", 0, 0.5, 0.2515], ["Pd", "1a", 0, 0, 0], ["Pd", "2g", 0, 0.5, 0.6213], ["Ag", "1b", 0.5, 0.5, 0], ["As", "1c", 0.5, 0.5, 0.5], ["As", "1d", 0, 0, 0.5], ["As", "2g", 0, 0.5, 0.8569]], "relaxed_in": "r²SCAN", "starting_structure": "a calculated one from the Alexandria database"}, "ground_state": {"method": "r²SCAN", "program": "dft", "energy_above_hull_meV_per_atom": 59, "magnetic_order": "none"}, "notes_on_the_results": {"notes": ["The free electrons' plasma energy is 3.96 eV (4.4 across c and 3.0 along c). The plasmon is given for light polarised across c, where the crystal conducts best. That polarisation's ε₁ first rises through zero at 2.48 eV, but with an ε₂ of 4.9 that is too damped to count as a plasmon. With such a loss a zero counts only if its width is under a fifth of its energy, and this one's width is 0.71 eV. The lowest zero that is sharp, or has little loss, is the plasmon at 14.02 eV.", "Up to 8 eV, the mean ε₂ of the transitions between bands has local peaks of 56 at 0.7 eV and 8.5 at 3.4 eV. For light polarised across c, the ε₂ of the transitions between bands is already over 1 at 0.3 eV, the lowest energy that is looked at, so no onset is given. A clear window, in which it stays under 1 just above the plasmon, is looked for only where the plasmon lies under 5 eV.", "At 633 nm, depending on the polarisation, it reflects 63% across c and 66% along c, a contrast of 3 points.", "Between 0.5 and 5 eV, a small sphere of it in water absorbs with its most prominent peak at 2.32 eV, where its cross-section for each volume is 45 μm² per μm³ and ε is −2.9 + 5.4i for the polarisation that absorbs most. By 5 eV that cross-section has risen further, to 57. The sphere's plasmon needs ε₁ near −3.5 and a small ε₂.", "From 6.41 eV to 7.14 eV, ε₁ is negative for one polarisation and positive for another, and that is the widest of several such stretches. But to count as hyperbolic it has to be larger in size than ε₂ in both, and no such range is 0.05 eV wide. Within that stretch it comes nearest at 6.96 eV, where ε is −1.2 + 5.6i across c and 0.48 + 5.4i along c."]}, "run_times": {"this_property": ["r²SCAN single point with independent-particle optics (10 atoms, 294 k-points, 147-point k-mesh for the optics, 160 bands, k·p interpolation between the k-points): 83 s on 4 vCPUs (AMD EPYC)."]}}